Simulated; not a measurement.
{"formula": "Na14Cd2O9", "space_group": "P-3", "property": "Seebeck coefficient against doping and temperature", "of": {"carriers": "holes"}, "method": {"name": "Boltzmann equation at a constant relaxation time, on HSE06's bands with spin–orbit coupling, as our own script fitted them to its levels and r²SCAN's", "program": "The DFT code and BoltzTraP2 26.3.1", "known_error": "In our only tests with gaps over 1 eV in r²SCAN, on three oxides and TiCoSb, whose gaps reach 2.2 eV, it fell short of all 14 measured coefficients, typically by a third. Our checks add no k-points between the lines that a note describes, so a value can occasionally be off by several times what they show, above all where many bands cross near an edge, as in a supercell."}, "notes": ["Each mass is that of one parabolic band with as many holes and the same conductivity or Seebeck coefficient.", "The values without an axis are for grains of all orientations side by side.", "While one sign of carrier conducts, the coefficient depends on how the relaxation time changes with energy, and not on its length. The second set of values has scattering in proportion to the density of states, which in doped crystals missed measurements by more, nearly always falling short, and sometimes had the wrong sign.", "Doping only moves the Fermi level in the static crystal's bands, which is crude at 10²¹ per cm³. Phonon drag and polarons are left out, and whether the crystal can be so doped or so heated isn't calculated.", "The remaining notes are on the crystal's structure and ground state.", "The gap of an oxide of Zn, Cd, In or tetravalent Sn in r²SCAN is often half the real one."], "caution": "Some of these results are doubtful; see the notes after them.", "values": {"net_doping_per_cm3": [1e+18, 1e+19, 1e+20, 1e+21], "seebeck_coefficient_microvolt_per_K": {"300 K": [832, 634, 436, 239], "600 K": [902, 704, 506, 308], "900 K": [933, 734, 536, 338]}, "seebeck_coefficient_with_scattering_by_density_of_states_microvolt_per_K": {"300 K": [804, 606, 408, 218], "600 K": [907, 708, 510, 315], "900 K": [951, 753, 554, 357]}, "seebeck_coefficient_by_axis_microvolt_per_K": {"a": {"300 K": [831, 633, 435, 237], "600 K": [897, 698, 500, 302], "900 K": [929, 731, 532, 334]}, "c": {"300 K": [834, 635, 437, 244], "600 K": [914, 716, 517, 320], "900 K": [940, 742, 543, 344]}}, "conductivity_over_relaxation_time_1e18_per_ohm_m_s": {"300 K": [0.0013, 0.013, 0.13, 1.2], "600 K": [0.00091, 0.0091, 0.091, 0.89], "900 K": [0.00077, 0.0077, 0.077, 0.76]}, "conductivity_over_relaxation_time_by_axis_1e18_per_ohm_m_s": {"a": {"300 K": [0.0014, 0.014, 0.14, 1.3], "600 K": [0.00094, 0.0094, 0.094, 0.91], "900 K": [0.00078, 0.0078, 0.078, 0.77]}, "c": {"300 K": [0.0011, 0.011, 0.11, 1.0], "600 K": [0.00085, 0.0085, 0.085, 0.83], "900 K": [0.00076, 0.0076, 0.076, 0.75]}}, "fermi_level_below_the_valence_band_top_eV": {"300 K": [-0.2, -0.14, -0.08, -0.02], "600 K": [-0.45, -0.33, -0.21, -0.09], "900 K": [-0.71, -0.53, -0.35, -0.17]}, "conductivity_mass_in_electron_masses": {"300 K": [22, 22, 22, 23], "600 K": [31, 31, 31, 32], "900 K": [36, 36, 36, 37]}, "seebeck_mass_in_electron_masses": {"300 K": [14, 14, 14, 13], "600 K": [12, 12, 12, 12], "900 K": [10, 10, 10, 9.9]}, "highest_power_factor_over_relaxation_time_1e10_W_per_m_K2_s": {"300 K": 6.9, "600 K": 8.4, "900 K": 8.7}, "doping_at_that_power_factor_per_cm3": {"300 K": 1e+21, "600 K": 1e+21, "900 K": 1e+21}, "seebeck_coefficient_at_that_power_factor_microvolt_per_K": {"300 K": 239, "600 K": 308, "900 K": 338}, "gap_of_these_bands_eV": 2.88}, "structure": {"cell": {"a": 6.728, "c": 9.374}, "sites": [["Na", "2c", 0, 0, 0.2539], ["Na", "6g", 0.0411, 0.3583, 0.0922], ["Na", "6g", 0.0609, 0.6867, 0.4094], ["Cd", "2d", "1/3", "2/3", 0.7403], ["O", "1a", 0, 0, 0], ["O", "2d", "1/3", "2/3", 0.9753], ["O", "6g", 0.0388, 0.6947, 0.6598]], "relaxed_in": "r²SCAN", "starting_structure": "a calculated one from the Materials Project"}, "ground_state": {"method": "r²SCAN", "program": "dft", "energy_above_hull_meV_per_atom": 2, "magnetic_order": "none"}, "notes_on_the_results": {"notes": ["The holes are so heavy that they may hop rather than move in bands, which the calculation assumes.", "The bands are r²SCAN's, corrected by a fit to HSE06's own levels at 34 k-points. Near the edges the fit misses a point that is left out of it by about 4 meV, on average.", "The bands have a gap of 2.88 eV, against a gap of 1.97 eV in r²SCAN with spin–orbit coupling.", "Within 0.3 eV of their top, the valence bands have maxima at Γ (one valley, shared by 2 bands), at Γ (one valley, 0.02 eV lower), at a point near k = (0.5, −0.23, 0.29) (2 valleys, 0.08 eV lower), at a point near k = (0.67, −0.33, 0.42) (2 valleys, shared by 2 bands, 0.10 eV lower) and further off at other points. Here k is in the reciprocal axes of the conventional cell. Valleys with a barrier of under 15 meV between them count as one. Where two bands cross, the interpolation can make the crossing look like a valley.", "The sums count the calculated bands' states within 1.2 eV of the band edges, with BoltzTraP2's limit on the Fermi function's argument (fd._FD_XMAX) set to 60. For the second set, our script finds the mean squared velocity at each energy in bins of 0.005 meV, on up to eight randomly shifted k-meshes.", "BoltzTraP2 interpolated the bands from 441 k-points that symmetry leaves distinct, and misses further points near the edges by about 1 meV. The crystal's lattice planes lie up to 9.4 Å apart, so each k-point near a band edge was put on a line of 16 across the zone, at right angles to those planes. As a check, the sums were repeated with lines of half as many, and with a Fourier series that is smoother from one line to the next, each time with other random shifts. That changes the given tables of Seebeck coefficients and conductivities by 4% or less, with a coefficient's size taken as at least 86 μV/K and at most 500.", "The highest power factor is sought among the dopings of 10¹⁷ to 10²¹ per cm³ that give the coefficient the carriers' own sign, and leave the Fermi level within 0.5 eV of the gap. At 300, 600 and 900 K it is still rising at one of those limits."]}, "run_times": {"this_property": ["r²SCAN+SOC single point with band energies, 4 runs (25 atoms, 24 k-points): from 18 s (bands at 4 k-points) to 43 s (bands at 41 k-points) on 16 vCPUs (Intel Xeon), summing to 2.1 min.", "Gaussian-process model of a hybrid's correction to the bands, 3 runs: 1 s each on 4 vCPUs (AMD EPYC), summing to 3 s.", "HSE06+SOC single point with band energies, 5 runs (25 atoms, 12 k-points, bands at 6 k-points, light settings): 2.9 to 3.2 min each on 32 vCPUs (Intel Xeon), summing to 15 min.", "r²SCAN+SOC single point with band energies, 6 runs (25 atoms, 24 k-points): from 44 s (bands at 64 k-points) to 3.1 min (bands at 65 k-points) on 16 vCPUs (Intel Xeon), summing to 8.6 min.", "BoltzTraP2, band interpolation and Boltzmann transport, 3 runs (25 atoms, 21 bands): from 21 s to 37 s (both of those: 441 irreducible k-points) on 4 vCPUs (AMD EPYC), summing to 88 s.", "BoltzTraP2, band interpolation and search for valleys (25 atoms, 21 bands, 62 irreducible k-points): 3 s on 4 vCPUs (AMD EPYC).", "Together these used 11 vCPU-hours."]}}